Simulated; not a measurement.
{"formula": "Rb2RuCl4F2", "space_group": "C2/m", "property": "effective masses", "method": {"name": "r²SCAN+rVV10 without spin–orbit coupling or phonons, as the bare bands' conductivity masses, averaged over each edge's carriers at 300 K", "program": "The DFT code and BoltzTraP2 26.3.1"}, "notes": ["A carrier's mass is the harmonic mean over directions.", "The distance to the next band is the least at one k-point, among the states within 0.1 eV of the edge.", "The moments are held in their order, which a real crystal may have lost at 300 K. Another order, even of nearly the same energy, can halve or double a heavy mass.", "Values are capped at 50 mₑ. A heavier mass is only rough, and the interpolation's noise can make it far too light.", "The remaining notes are on the crystal's structure and ground state.", "Without a U, the gap in r²SCAN+rVV10 of a compound with moments on an open d shell can be several times too narrow.", "r²SCAN+rVV10 can choose the wrong magnetic order, or give one to a crystal that really has none."], "caution": "Some of these results are doubtful; see the notes after them.", "values": {"electron_mass_mₑ": "over 50", "electron_masses_by_direction_mₑ": {"along b": "over 50", "at 2° from the normal to the ab plane": "over 50", "at 2° from a": "over 50"}, "electron_density_of_states_mass_mₑ": 28, "effective_density_of_conduction_states_at_300_K_per_cm3": 3.7e+21, "distance_to_the_next_conduction_band_of_its_spin_eV": 0.01, "hole_mass_mₑ": 3.2, "hole_masses_by_direction_mₑ": {"normal to the ab plane": 2.1, "along b": 2.1, "along a": "over 50"}, "hole_density_of_states_mass_mₑ": 4.4, "effective_density_of_valence_states_at_300_K_per_cm3": 2.3e+20, "distance_to_the_next_valence_band_of_its_spin_eV": 0.56}, "structure": {"cell": {"a": 9.077, "b": 9.842, "c": 6.664, "beta": 132.64}, "sites": [["Rb", "4g", 0, 0.2161, 0], ["Ru", "2c", 0, 0, 0.5], ["Cl", "4h", 0, 0.239, 0.5], ["Cl", "4i", 0.2808, 0, 0.9714], ["F", "4i", 0.1638, 0, 0.419]], "relaxed_in": "r²SCAN+rVV10", "starting_structure": "a calculated one, made by putting other elements into a structure from the Materials Project or the Crystallography Open Database and relaxing it with the learned potential PET-OMat"}, "ground_state": {"method": "r²SCAN+rVV10", "program": "dft", "energy_above_hull_meV_per_atom": 8, "magnetic_order": "antiferromagnetic"}, "notes_on_the_results": {"notes": ["Electrons: 110 mₑ along b, 180 at 2° from the normal to the ab plane and 220 at 2° from a, with a harmonic mean of 160. Their density-of-states mass, with all bands and valleys, is 28.1 mₑ. At the edge's own wavevector, the next band of its spin lies 0.04 eV higher. Among the states within 0.1 eV of the edge, that vertical distance falls to about 0.01 eV.", "Holes: 2.10 mₑ normal to the ab plane, 2.13 along b and 9400 along a, with a harmonic mean of 3.17. Their density-of-states mass, with all bands and valleys, is 4.41 mₑ. At the edge's own wavevector, the next band of its spin lies 0.56 eV lower. Among the states within 0.1 eV of the edge, that vertical distance is no smaller.", "The gap of these bands, 0.81 eV, is well under HSE06's, 2.32, so their edges may be other states than the real ones, or have other shapes.", "The magnetic cell is twice as large as the crystal's primitive cell. That folds the bands, so the next band can be the same one, brought from another wavevector.", "The remaining notes are on the crystal's structure and ground state.", "The ground state leaves out spin–orbit coupling, which is strong on Ru, and can change or remove the moments, and with them the order and any gap."], "on_the_method": {"known_error": "We have no test on magnets or on bands as narrow as its electrons' and holes', whose masses depend strongly on the functional, and whose real carriers often hop as small polarons."}}, "run_times": {"this_property": ["r²SCAN+rVV10 single point with band energies, 4 runs (18 atoms, 96 k-points, spin-polarised): from 17 s (bands at 44 k-points) to 1.8 min (bands at 320 k-points) on 16 vCPUs, summing to 4.0 min.", "BoltzTraP2, band interpolation and Boltzmann transport (18 atoms, 6 bands, 183 irreducible k-points): 4 s on 4 vCPUs (AMD EPYC).", "Together these used 64 vCPU-minutes."]}}